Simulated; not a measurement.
{"step": "Ru(Me-amd)* + O* → Ru(CH3NC(CH2)NCH3)* + OH*", "abbreviations": {"Me-amd": "N,N'-dimethylacetamidinate, C4H9N2"}, "face": "Ru(10-11)", "about": "Part of a network of reactions for the thermal atomic layer deposition of Ru on itself. The slab was cut from the crystal at rev-vdW-DF2's lattice (a = 2.711, c = 4.276 Å), and is 6.5 Å thick, with its lowest 50% of atoms held. In rev-vdW-DF2 its surface energy is 10% above that of the lowest face that was tried, (0001). In rev-vdW-DF2's tests of this slab with Cl, CO and an adatom, a finer k-mesh than the energies' moved an energy of adsorption by up to 0.02 eV (1.0%), a wider cell (where the site was the same) by 0.008 eV (0.4%), and more held layers by 0.09 eV (4.8%), where the percentages are of those energies' mean size.", "method": "Plane-wave PAW DFT in our DFT code. rev-vdW-DF2 made the structures and vibrations, from starts that learned potentials proposed, and r²SCAN+rVV10, optB88-vdW and RPBE are single points on those structures. optB88-vdW is close kin to rev-vdW-DF2, so their agreement shows little, and RPBE has no dispersion, so it binds large fragments too weakly. A star marks what is adsorbed. Each fragment is alone in its cell on a clean face, where a film that grows is crowded and rough. Energies are electronic, with no zero-point energy unless they say so. The slab is Ru56, with its lowest 28 atoms held, in a cell of 0.93 nm² by 25 Å, with a dipole correction. Its k-mesh is 2×2 shifted for structures and 3×3 for energies, which are extrapolated from a Gaussian smearing of 0.2 eV. Each energy had a search for lower electronic states. rev-vdW-DF2's also tested for a magnet, and the other methods have spin only where it found one. Wavenumbers are with the slab held still, so by the reduced mass the stretch of a bond to one of its atoms is too low, by up to about half where that atom is much the lighter. Reactants and products are each at their lowest found, and apart, from runs that aren't among those timed here. Atoms count as bonded within 1.22 times the sum of their covalent radii plus 0.1 Å, and hollows of different stacking aren't told apart.", "search": "The learned potential PET-MAD began 18 scans and 40 guesses with the bonds half made, and refined the lowest, which it also tried at 24 other places. Another learned potential climbed from 32 copies of the lowest tops. DFT tried 3 of the lowest paths, and a lower one may exist. Moves between sites and conformers are taken to be faster than the step. One calculator jumped between all these structures, which is the likely cause of any warning on its trajectory's energy.", "known_errors": ["Against 15 barriers of small molecules on Ru, Rh, Ir and NiAl, derived from measurements (three are those of functionals that match molecular beams, one of them RPBE), the mean absolute error was 0.41 eV (46% of the mean size) in rev-vdW-DF2, 0.50 (55%) in r²SCAN+rVV10, 0.35 (39%) in optB88-vdW and 0.16 (18%) in RPBE. On average rev-vdW-DF2 put the 7 from the gas 0.56 eV (77%) too low, the 5 splittings on the surface 0.29 eV (31%) too low and the 3 recombinations 0.28 eV (22%) too high. In rev-vdW-DF2, 29 differences between them of over 0.2 eV (0.87 on average) were 58% off, and 86% had the right sign. So rev-vdW-DF2 missed our pass mark (0.2 eV and 25%, with differences under 50% off and 85% right in sign). RPBE met it. Trends between faces are barely tested. No measured case had a halogen, a precursor or a large ligand, or was on Mo or a silicide.", "In all 26 whole reactions that were checked against tabulated enthalpies (of metal halides, carbonyls and RuO₄), all four methods put the way from the gaseous precursor to the film too far uphill, by a mean 1.6 to 1.9 eV a molecule (47% to 57% of the mean size). Their spread doesn't show this error, and how it's shared among the steps is unknown.", "A random 162 steps were searched again on PET-MAD alone, about three times as hard and from another seed. In rev-vdW-DF2 its top was over 0.1 eV lower (about 14% of a typical barrier) in 24, and that much higher in 11. Only 10 of the lower ones were converged saddles that lead to the products, and those were at most 0.5 eV lower.", "As a test of the program alone, VASP made r²SCAN+rVV10 single points on the same structures for 1099 steps of smaller fragments without spin. Its barriers differed from our DFT code's by a mean 0.004 eV (0.6% of their mean size), and by at most 0.03."], "outcome": "The top is a saddle that was converged on DFT's forces, with a negative curvature along its mode. DFT relaxations from its two sides gave the structures before and after it. Those could stop at 0.05 eV/Å, so either may be a shelf and no true minimum.", "top_above_the_reactants_eV": {"rev-vdW-DF2": 1.04, "r²SCAN+rVV10": 1.1, "optB88-vdW": 0.98, "RPBE": 0.81, "range": "0.29 eV, 30% of their mean size (0.12 eV without RPBE)"}, "reaction_energy_eV": {"rev-vdW-DF2": 0.25, "r²SCAN+rVV10": 0.21, "optB88-vdW": 0.24, "RPBE": 0.26, "range": "0.05 eV, 21% of their mean size (0.04 eV without RPBE)", "signs": "agree"}, "rates": {"about": "By transition-state theory, at kT/h over the highest in free energy of the top and the two sides, with no tunnelling, diffusion or count of equivalent paths. Where two fragments meet, a constant is per site, and is to be multiplied by both coverages. The adsorbate's atoms vibrate harmonically on a rigid slab, with imaginary modes and those under 50 cm⁻¹ raised to that, which understates the entropy of what is loosely bound.", "°C": [200, 300, 400], "forward": {"rev-vdW-DF2_zero_point_change_to_the_top_eV": -0.13, "rev-vdW-DF2_prefactor_over_the_top_at_300_°C_per_s": "7.8e+12", "log10_rate_constant_per_s": {"rev-vdW-DF2": [3.2, 4.9, 6.1], "r²SCAN+rVV10": [2.5, 4.3, 5.6], "optB88-vdW": [3.8, 5.4, 6.6], "RPBE": [5.6, 6.9, 7.8], "range": [3.1, 2.6, 2.2], "range_without_RPBE": [1.3, 1.1, 1.0]}}, "backward": {"rev-vdW-DF2_zero_point_change_to_the_top_eV": -0.1, "rev-vdW-DF2_prefactor_over_the_top_at_300_°C_per_s": "5.4e+12", "log10_rate_constant_per_s": {"rev-vdW-DF2": [5.3, 6.6, 7.5], "r²SCAN+rVV10": [4.3, 5.8, 6.8], "optB88-vdW": [6.0, 7.1, 8.0], "RPBE": [7.9, 8.8, 9.4], "range": [3.6, 3.0, 2.6], "range_without_RPBE": [1.7, 1.3, 1.2]}}}, "in_rev-vdW-DF2": {"apart": {"Ru(Me-amd)*": "Ru to 4 Ru; N to 1 Ru; C to 1 Ru; N to 2 Ru", "O*": "O to 3 Ru", "Ru(CH3NC(CH2)NCH3)*": "Ru to 4 Ru; C to 1 Ru (×2); N to 2 Ru", "OH*": "O to 3 Ru"}, "along_the_path": {"before": {"eV_against_the_top_on_the_structures_mesh": -0.97, "parting_C8–H9_Å": 1.1, "forming_H9–O17_Å": 2.48, "bonded": "Ru to 4 Ru; N to 2 Ru; O to 3 Ru"}, "top": {"eV_against_the_top_on_the_structures_mesh": 0.0, "parting_C8–H9_Å": 1.57, "forming_H9–O17_Å": 1.11, "bonded": "Ru to 4 Ru; N to 2 Ru; O to 3 Ru"}, "after": {"eV_against_the_top_on_the_structures_mesh": -0.03, "parting_C8–H9_Å": 1.92, "forming_H9–O17_Å": 1.01, "bonded": "Ru to 4 Ru; N to 2 Ru; O to 3 Ru"}}, "at_the_top": {"bonds_to_the_slab_Å": {"Ru1–Ru(s)": [2.5, 2.5, 2.5, 2.5], "N12–Ru(s)": [2.14, 2.14], "O17–Ru(s)": [2.08, 2.13, 2.16]}, "own_bonds_Å": {"Ru1–N6": 2.02, "C2–N6": 1.46, "N6–C7": 1.35, "C7–C8": 1.4, "C7–N12": 1.45, "N12–C13": 1.49}, "bader_charge_e": -0.99, "bader_charges_e": {"Ru1": 0.23, "C2": 0.32, "N6": -1.08, "C7": 0.76, "C8": -0.17, "N12": -0.97, "C13": 0.3, "O17": -1.02}, "work_function_eV": {"clean": 5.2, "with_it": 4.09}, "d_band_centre_of_the_bonded_atoms_when_clean_eV": -1.38, "largest_move_of_a_slab_atom_Å": 0.17, "wavenumbers_cm-1": "595i 73 86 112 134 155 169 205 216 219 232 251 257 285 316 354 383 434 539 585 607 623 706 838 913 945 989 1055 1069 1078 1103 1113 1145 1227 1283 1373 1381 1384 1399 1420 1428 1442 1562 2824 2893 2932 2951 2977 2993 3031 3118", "structure_Å": "Ru1 0.00 0.00 1.52; C2 1.24 1.27 3.85; H3 0.99 1.66 4.85; H4 2.14 1.78 3.48; H5 1.47 0.20 3.95; N6 0.11 1.44 2.94; C7 -0.26 2.70 2.64; C8 0.37 3.86 3.12; H9 1.62 3.98 2.17; H10 0.97 3.79 4.03; H11 -0.13 4.81 2.94; N12 -1.42 2.81 1.78; C13 -2.62 2.83 2.66; H14 -3.54 2.85 2.05; H15 -2.61 3.73 3.30; H16 -2.64 1.92 3.29; O17 2.39 4.06 1.37; Ru(s) 1.11 1.32 -0.29; Ru(s) 1.15 -1.38 -0.23; Ru(s) -1.49 1.45 0.13; Ru(s) -1.49 -1.40 0.08; Ru(s) -1.50 4.09 0.07; Ru(s) 1.17 4.07 -0.32; Ru(s) 3.35 5.46 0.04; Ru(s) 3.34 2.71 0.02"}}, "run_times": ["a search for a fragment's poses with the learned potential PET-MAD (72 atoms): 753 s on 16 vCPUs (AMD EPYC).", "a search for a step's saddles with the learned potential PET-MAD (73 atoms): 1,408 s on 16 vCPUs (AMD EPYC).", "rev-vdW-DF2 search for a saddle and its ends in our DFT code, with the learned potential PET-MAD choosing the steps (73 atoms): 542 s on 16 vCPUs (AMD EPYC).", "rev-vdW-DF2 relaxation of a slab in our DFT code (56 atoms): 27 s on 16 vCPUs (AMD EPYC).", "rev-vdW-DF2 single point on a slab in our DFT code, with a search for lower electronic states, 3 runs (56 to 73 atoms): 19 to 422 s each on 16 vCPUs (AMD EPYC, Intel Xeon).", "r²SCAN+rVV10 single point on a slab in our DFT code, with a search for lower electronic states, 2 runs (56 to 73 atoms): 107 to 302 s each on 16 vCPUs (AMD EPYC, Intel Xeon).", "optB88-vdW single point on a slab in our DFT code, with a search for lower electronic states, 2 runs (56 to 73 atoms): 68 to 72 s each on 16 vCPUs (Intel Xeon).", "RPBE single point on a slab in our DFT code, with a search for lower electronic states, 2 runs (56 to 73 atoms): 29 to 37 s each on 16 vCPUs (AMD EPYC).", "searches for saddles and their ends with a learned potential, and not DFT (73 atoms): 26 s on one shared H100.", "rev-vdW-DF2 force constants of an adsorbate by finite differences in our DFT code, 3 runs (73 atoms): 567 to 877 s each on 16 vCPUs (AMD EPYC, Intel Xeon)."]}